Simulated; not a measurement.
{"what": "The least recoil energy that knocks I off a surface, as in sputtering and in the ion step of plasma atomic layer etching", "surface": "bare Cu(111), then modified (added I: 9 in the cell, or 13.7 per nm²)", "kick": "It's given to the I atom, along the outward normal.", "series": "Other records change the material, its ending, the modifier, its coverage, the kicked atoms or the angle.", "method": "Born–Oppenheimer molecular dynamics in plane-wave PAW DFT, with r²SCAN in VASP, a cutoff of 400 eV and no dipole correction. It has a shifted 2×2 mesh, Gaussian smearing of 0.2 eV, whose free energy it follows, and the PAW files Cu and I.", "search": "The kicked atoms are given one common velocity, and the rest start still, at 0 K. Velocity Verlet moves them on VASP's forces, with no thermostat and a time step that keeps each move under about 0.1 Å. As bonds stretch, the electrons are solved again from spin-polarised starts, and a lower state is taken. A trial near the threshold then goes back to about where that state became the lower. The energy that it still gains is added to the outward motion of the kicked atoms and their ligands. A trial ends once the leading atom has turned back, or has come clear, with whatever it carries, by 2.5 Å more than the covalent radii's sum and at least 4 Å, or by 0.8 Å less once it's over the whole slab and pulled by under 0.2 eV/Å. One that does neither in 1.6 ps or 700 steps, or that nears the slab's next image, counts as not leaving. One that is clear counts as leaving if it has energy to spare. That is its kinetic energy along the normal, less the binding that remains and the numerical drift of the total energy, of which a hot molecule, or one with atoms that weren't kicked, is charged only its rise's share. The binding comes from the slab and the fragment calculated apart, each neutral and as it stands. Kicks are tried until one that takes it off and one that doesn't lie within 6%. That assumes that a stronger kick never does less, which can fail where the atom runs into others or can take them with it.", "limits": "This is one site and one direction, and counts only the first flight. What leaves is taken to be neutral, and the electrons stay in their lowest state that was found. Their total spin is free to change, which a real flight may be too quick for, and would then cost more. There are no vibrations, which would spread the threshold, and no spin–orbit coupling, which would lower it for a heavy open-shell atom. It isn't the ion energy at which sputtering begins, since an ion passes on only part of its energy, and that has to be turned outwards.", "check_against_measurements": "Three thresholds in r²SCAN were checked against electron-beam damage. A threshold's largest part is the energy to free an atom, which was checked by 24 elements' cohesive energies, without zero-point or spin–orbit terms. In r²SCAN those are a mean of 0.36 eV (6%) off, and the differences between elements 0.51 eV (25%), of which 94% have the right sign. The three thresholds meet the marks that were set beforehand, but those differences miss theirs, of 20%, so a comparison between elemental solids is rough. Its bonds to other elements weren't checked.", "slab": "Cu₆₀I₉, over 66 Å². The slab was cut from the bulk crystal, with 5 atomic layers. The lowest 2 are held at the bulk's places. The modified layer is the lowest, in r²SCAN+rVV10 in our DFT code, of those that learned potentials proposed after 9,117 trial structures. A plasma leaves a layer that is less ordered, and often thicker. Its lattice is r²SCAN+rVV10's, from our DFT code. Its free atoms were relaxed in r²SCAN in VASP, to a largest force of 0.04 eV/Å.", "threshold_in_r²SCAN": {"no_threshold": "The search was stopped unfinished, for want of computing time. A kick of 6.846 eV took the I off, as I. One of 5.477 eV didn't."}, "the_kicked_atoms": {"about": "In r²SCAN, before the kick. Bonds are judged by distance, up to 1.25 times the covalent radii's sum, but none is counted between a compound's cations, and only one for an H on a non-metal. Bader's charges scatter by about 0.1 e between like atoms.", "kicked_mass_Da": 126.9, "depth_of_the_I_under_the_highest_atom_Å": 0.0, "bonds_to_the_rest_Å": {"I–Cu": [2.52, 2.53]}, "Bader_charges_e": {"the_kicked_I": -0.3, "mean_of_the_atoms_that_hold_it": {"Cu": 0.39}}}, "frozen_removal_energy": {"about": "The energy to take the kicked atoms far away with every atom frozen, theirs and the slab's, as single points on the r²SCAN structure. The slab and the free atoms are each neutral, and each the lowest that a few starting spins led to. The other methods start from r²SCAN's electronic states, and only rVV10 has long-range dispersion. Nothing relaxes, so it's more than a desorption energy.", "eV": {"r²SCAN": 2.92, "r²SCAN+rVV10": 3.17, "PBEsol": 3.16, "RPBE": 2.25}, "the_methods": "agree that it costs energy", "spread_eV": 0.92, "spread_%_of_r²SCAN's": 31.7, "moments_in_r²SCAN_μB": {"free I": 1, "the slab that is left": 0.01}}, "trials_in_r²SCAN": [{"kick_eV": 4.382, "outcome": "the I turned back", "after_fs": 530, "steps_calculated": 101, "highest_rise_Å": 4.37, "gained_by_changes_of_spin_state_eV": 0.02, "drift_of_the_total_energy_%_of_the_kick": 3.1}, {"kick_eV": 5.477, "outcome": "the I turned back", "after_fs": 699, "steps_calculated": 134, "highest_rise_Å": 5.02, "drift_of_the_total_energy_%_of_the_kick": 1.7}, {"kick_eV": 6.846, "outcome": "I leaves", "after_fs": 262, "steps_calculated": 72, "highest_rise_Å": 6.08, "kinetic_energy_along_the_normal_eV": 1.87, "binding_that_remains_eV": 0.4, "spare_eV": 1.54, "drift_of_the_total_energy_%_of_the_kick": -1.1}], "the_slowest_flight_that_left": {"about": "In r²SCAN, after the kick of 6.846 eV. The rise, the kinetic energy and the pull are along the normal, for the centre of mass of the kicked atoms with any ligands that hung on them, less any that have broken away. Their moment is that within the PAW spheres, which hold only part of it.", "columns": ["fs", "rise_Å", "kinetic_energy_eV", "the_cell's_potential_energy_eV", "pull_back_eV_per_Å", "moment_μB"], "rows": [[16.38, 0.53, 6.72, 0.12, 0.51, 0.0], [33.47, 1.07, 6.29, 0.51, 1.05, 0.0], [48.23, 1.51, 5.75, 0.95, 1.34, 0.0], [66.86, 2.04, 5.0, 1.49, 1.42, 0.0], [86.74, 2.57, 4.28, 1.95, 1.32, 0.0], [104.35, 3.01, 3.74, 2.24, 1.16, 0.0], [126.79, 3.52, 3.2, 2.51, 0.93, 0.0], [150.59, 4.03, 2.79, 2.71, 0.72, 0.3], [175.64, 4.53, 2.46, 2.96, 0.73, 0.41], [202.01, 5.02, 2.2, 3.24, 0.43, 0.35], [229.4, 5.51, 2.01, 3.52, 0.33, 0.36], [262.38, 6.08, 1.87, 3.74, 0.18, 0.38]], "hardest_pull_eV_per_Å": 1.43, "at_a_rise_of_Å": 1.96, "as_I_comes_clear": {"angle_from_the_normal_deg": 27, "kinetic_energy_of_its_sideways_motion_eV": 0.47, "kinetic_energy_of_the_slab_eV": 0.7, "largest_move_of_an_atom_of_the_slab_Å": 1.77}}, "tests_of_the_method": {"The frozen removal energy in r²SCAN on a shifted 4×4 mesh": {"eV": 2.91, "difference_eV": -0.01, "difference_%": -0.2}}, "structure": {"about": "In Å, with atoms counted from 0.", "cell": [[8.721, 0.0, 0.0], [-4.36, 7.553, 0.0], [0.0, 0.0, 28.0]], "symbols": ["Cu", "Cu", "Cu", "Cu", "Cu", "Cu", "Cu", "Cu", "Cu", "Cu", "Cu", "Cu", "Cu", "Cu", "Cu", "Cu", "Cu", "Cu", "Cu", "Cu", "Cu", "Cu", "Cu", "Cu", "Cu", "Cu", "Cu", "Cu", "Cu", "Cu", "Cu", "Cu", "Cu", "Cu", "Cu", "Cu", "Cu", "Cu", "Cu", "Cu", "Cu", "Cu", "Cu", "Cu", "Cu", "Cu", "Cu", "Cu", "Cu", "Cu", "Cu", "Cu", "Cu", "Cu", "Cu", "Cu", "Cu", "Cu", "Cu", "Cu", "I", "I", "I", "I", "I", "I", "I", "I", "I"], "positions": [[-1.454, 2.518, 2.0], [-1.454, 5.035, 2.0], [-3.634, 6.294, 2.0], [0.727, 1.259, 2.0], [0.727, 3.776, 2.0], [2.907, 0.0, 2.0], [2.907, 2.518, 2.0], [2.907, 5.035, 2.0], [0.727, 6.294, 2.0], [5.087, 1.259, 2.0], [5.087, 3.776, 2.0], [7.267, 0.0, 2.0], [-0.727, 1.259, 4.056], [-0.727, 3.776, 4.056], [-2.907, 5.035, 4.056], [1.454, 0.0, 4.056], [1.454, 2.518, 4.056], [-0.727, 6.294, 4.056], [3.634, 1.259, 4.056], [3.634, 3.776, 4.056], [1.454, 5.035, 4.056], [5.814, 0.0, 4.056], [5.814, 2.518, 4.056], [3.634, 6.294, 4.056], [-0.007, -0.01, 6.126], [-0.007, 2.522, 6.111], [-2.178, 3.776, 6.112], [-2.183, 6.289, 6.111], [2.179, 1.252, 6.099], [-0.001, 5.034, 6.112], [4.366, -0.009, 6.127], [4.367, 2.512, 6.112], [2.177, 3.78, 6.115], [2.181, 6.292, 6.11], [6.542, 1.255, 6.105], [4.357, 5.031, 6.103], [-3.64, 6.281, 8.189], [0.693, 1.259, 8.126], [-1.456, 2.512, 8.209], [-1.452, 5.033, 8.216], [2.911, -0.035, 8.146], [0.712, 3.774, 8.19], [0.737, 6.284, 8.22], [5.092, 1.243, 8.207], [2.916, 2.527, 8.114], [2.894, 5.024, 8.206], [7.253, -0.003, 8.21], [5.081, 3.766, 8.171], [-2.921, 5.02, 10.208], [2.68, 0.384, 15.819], [-0.687, 1.247, 10.25], [-0.737, 3.78, 10.288], [-0.753, 6.321, 10.261], [0.406, 5.445, 14.406], [1.413, 4.98, 10.281], [5.828, -0.025, 10.328], [2.624, 2.837, 15.817], [3.604, 3.701, 10.234], [3.595, 6.206, 10.209], [5.856, 2.456, 10.212], [9.458, 3.662, 12.455], [-2.183, 8.855, 10.316], [0.452, 1.562, 15.979], [2.627, -2.12, 15.776], [-0.081, 7.325, 12.573], [-3.538, 3.681, 12.384], [4.843, 1.674, 16.093], [-0.618, -0.142, 12.426], [2.582, 5.333, 15.712]], "held_atoms": [0, 1, 2, 3, 4, 5, 6, 7, 8, 9, 10, 11, 12, 13, 14, 15, 16, 17, 18, 19, 20, 21, 22, 23], "kicked_atoms": [66], "direction_of_the_kick": [0, 0, 1], "moves_of_over_0.2_Å_by_the_end_of_the_trial_at_6.846_eV": {"Cu 49": [-0.1, -0.35, 1.69], "Cu 53": [0.25, -0.02, 0.07], "Cu 56": [-0.23, 0.35, 1.72], "I 62": [0.85, 0.0, 0.09], "I 63": [0.32, 0.14, 0.27], "I 66": [-1.57, -0.03, 6.08], "I 68": [0.3, -0.3, 0.13]}}, "run_times": ["r²SCAN relaxation in VASP (69 atoms): 4,079 s on 32 vCPUs (AMD EPYC).", "single point in VASP (r²SCAN), 5 runs (68 to 69 atoms): 338 to 1,208 s each on 32 vCPUs (AMD EPYC, Intel Xeon).", "single points of a free atom or molecule in VASP, in several spin states (r²SCAN) (1 atoms): 58 s on 16 vCPUs (Intel Xeon).", "a leg of a r²SCAN trajectory in VASP, 14 runs (69 atoms): 1,247 to 9,799 s each on 32 vCPUs (AMD EPYC, Intel Xeon).", "single points in VASP (r²SCAN, r²SCAN+rVV10, PBEsol, RPBE), 2 runs (68 to 69 atoms): 838 to 845 s each on 32 vCPUs (AMD EPYC).", "single points of a free atom or molecule in VASP, in several spin states (r²SCAN, r²SCAN+rVV10, PBEsol, RPBE) (1 atoms): 73 s on 16 vCPUs (AMD EPYC).", "r²SCAN single point in VASP, with Bader's charges by critic2 (69 atoms): 313 s on 32 vCPUs (AMD EPYC)."]}